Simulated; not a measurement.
{"formula": "FeRh3Pt2", "space_group": "P4/mmm", "property": "relaxed structure and formation energy", "method": {"name": "r²SCAN", "program": "dft", "known_error": "On magnetic metals in our tests, it missed measured formation enthalpies by 0.08 eV per atom and volumes by 2% on average. Its competing phases and elements may have used any of our builds. Put on one zero, their energies agreed within 0.13 meV per atom in nine of ten, but about one magnetic run in fifty ended in another state."}, "notes": ["A learned potential took the relaxation's first steps, and DFT finished it. No distortion of lower symmetry was looked for, except any that an order of spins or orbitals brings, so the crystal may be unstable against one.", "The values with spin–orbit coupling rest on a further run, with no atom moved and the spins started along c. All the others leave it out.", "The hull is built from a list of measured and predicted phases of these elements, in the same method. Most of those were relaxed by a learned potential and then loosely by DFT, which in a few left the potential's cell as it was.", "In our tests the cohesive energies of 22 transition metals missed by 0.4 eV per atom on average, and a compound carries its elements' errors in proportion.", "The states at the Fermi level are averaged over about 0.1 eV.", "A label such as Rh1 counts that element's sites, in the structure's order.", "The formation energy is relative to ferromagnetic bcc Fe, fcc Rh and fcc Pt.", "Our list of phases has no other structure of this formula, so none was compared.", "r²SCAN puts the magnetic metals Cr, Fe and Co too low in energy beside many of their compounds, so one that has been made can seem unstable, most of all where that element is among its competing phases. In our tests, the formation energies of CoSb, Co₂P, Zr₂Co, HfCo₂, FeGe, FeSi and Cr₃Si lay about 0.1 to 0.2 eV per atom above measured ones, but those of Pt's alloys with Cr or Fe (CrPt₃, FePt, FePt₃ and Fe₃Pt) lay about as far below.", "The magnetic orders were compared without spin–orbit coupling, which is strong on Rh, and can change which is lowest.", "r²SCAN can give a metal moments that are too large, or that the real one lacks, and can choose the wrong order."], "caution": "Some of these results are doubtful; see the notes after them.", "values": {"formation_energy_eV_per_atom": -0.077, "energy_above_hull_meV_per_atom": 103, "cohesive_energy_eV_per_atom": 5.47, "band_gap_eV": 0.0, "states_at_fermi_level_per_eV_per_atom": 1.15, "unenhanced_sommerfeld_coefficient_mJ_per_K2_per_mol_of_atoms": 2.71, "density_g_per_cm3": 14.85, "volume_Å3_per_atom": 14.07, "magnetic_order": "ferrimagnetic", "kind_of_order_is_decided_in_this_method": true, "net_moment_μB_per_formula_unit": 1.21, "formation_energy_with_spin_orbit_eV_per_atom": -0.08, "band_gap_with_spin_orbit_eV": 0.0, "states_at_fermi_level_with_spin_orbit_per_eV_per_atom": 1.15, "dimensions_of_bonding": 3, "is_polar": false, "nearest_neighbours_Å": {"Fe–Rh": 2.57, "Rh–Pt": 2.74}, "neighbours": {"Fe": "8 Rh at 2.57 Å and 4 Fe at 2.74 Å [cuboctahedron]", "Rh1": "8 Pt at 2.74 Å and 4 Rh at 2.74 Å [cuboctahedron]", "Rh2": "4 Fe at 2.57 Å, 4 Rh at 2.74 Å and 4 Pt at 2.78 Å [cuboctahedron]", "Pt": "8 Rh (4 at 2.74 and 4 at 2.78 Å) and 4 Pt at 2.74 Å [cuboctahedron]"}, "shortest_distances_of_other_pairs_Å": {"Fe–Pt": 3.69}, "lowest_mixture_of_other_formulas": [{"formula": "FeRhPt2", "space_group": "P4/mmm", "share_of_atoms": 0.667, "formation_energy_eV_per_atom": -0.27, "structure_is_from": "OQMD"}, {"formula": "Rh", "share_of_atoms": 0.333}], "energy_above_that_mixture_meV_per_atom": 103}, "structure": {"cell": {"a": 2.74, "c": 11.241}, "sites": [["Fe", "1a", 0, 0, 0], ["Rh", "1d", 0.5, 0.5, 0.5], ["Rh", "2h", 0.5, 0.5, 0.1501], ["Pt", "2g", 0, 0, 0.3279]], "relaxed_in": "r²SCAN", "before_relaxation": {"source": "a calculated one from the Alexandria database", "space_group": "P4/mmm", "cell": {"a": 2.742, "c": 11.428}, "sites": [["Fe", "1a", 0, 0, 0], ["Rh", "1d", 0.5, 0.5, 0.5], ["Rh", "2h", 0.5, 0.5, 0.1521], ["Pt", "2g", 0, 0, 0.3279]]}}, "notes_on_the_results": {"notes": ["In its magnetic order, a distortion shifts atoms by up to 0.03 Å, which is averaged out in the structure that is given."]}, "run_times": {"relaxation_and_ground_state": ["The learned potential PET-OMat, first guess at the structure, which DFT may not use (6 atoms): 10 s on 4 vCPUs (AMD EPYC).", "r²SCAN single point, 9 runs: from 10 s (6 atoms, 512 k-points, light settings) to 37 s (12 atoms, 256 k-points, spin-polarised, light settings) on 4 vCPUs, summing to 3.2 min.", "r²SCAN single point, 9 runs (spin-polarised): from 8 s (12 atoms, 256 k-points, light settings) to 1.8 min (24 atoms, 196 k-points, light settings) on 16 vCPUs, summing to 8.9 min.", "r²SCAN relaxation, 5 runs (spin-polarised): from 8 s (6 atoms, 972 k-points, 4 steps) to 2.1 min (24 atoms, 144 k-points, 5 steps) on 16 vCPUs, summing to 3.3 min.", "r²SCAN single point with band energies (24 atoms, 320 k-points, bands at 225 k-points, spin-polarised): 2.6 min on 16 vCPUs (AMD EPYC).", "r²SCAN single point with density of states (24 atoms, 64 k-points, 512-point k-mesh for the density of states, spin-polarised): 1.7 min on 16 vCPUs (Intel Xeon).", "r²SCAN+SOC single point with density of states (24 atoms, 64 k-points, 512-point k-mesh for the density of states): 6.8 min on 16 vCPUs (Intel Xeon).", "Together these used 6.4 vCPU-hours."]}}